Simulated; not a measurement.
{"formula": "La4AuO7", "space_group": "C2/m", "property": "Mössbauer parameters", "of": {"nucleus": "197Au"}, "method": {"name": "r²SCAN", "program": "dft", "known_error": "Those of linear gold(I) were 11 to 38% too small, and those of square-planar gold(III) up to 1.9 mm/s off, most of all where the measured one is near zero."}, "notes": ["Spin–orbit coupling is left out, which can move the gradients at and beside Au. In our tests it moved some heavy elements' by next to nothing, and Bi's in Bi₂Se₃ by over half."], "values": {"sites": {"Au": {"isomer_shift_mm_per_s": null, "quadrupole_splitting_mm_per_s": 4.85, "Vzz_1e21_V_per_m2": 45.6, "asymmetry": 0.13, "Vzz_axis": "at 88° to its shortest bond (to O)"}}}, "structure": {"cell": {"a": 13.228, "b": 4.251, "c": 9.275, "beta": 133.02}, "sites": [["La", "4i", 0.2493, 0, 0.8391], ["La", "4i", 0.4149, 0, 0.6107], ["Au", "2a", 0, 0, 0], ["O", "2b", 0, 0.5, 0], ["O", "4i", 0.0899, 0, 0.8854], ["O", "4i", 0.1994, 0, 0.5481], ["O", "4i", 0.3642, 0, 0.3037]], "relaxed_in": "r²SCAN", "starting_structure": "a calculated one from the Alexandria database"}, "ground_state": {"method": "r²SCAN", "program": "dft", "energy_above_hull_meV_per_atom": 56, "magnetic_order": "none"}, "notes_on_the_results": {"notes": ["The parameters are for atoms at rest. Velocities are for the γ ray of 77.3 keV. The splitting has the sign of eQVzz, for the ground level's tabulated quadrupole moment Q of +547 mb (Stone, IAEA, INDC(NDS)-0833, 2021).", "At Au the isomer shift comes out as +0.86 mm/s.", "By Löwdin's projections in the DFT code, Au's d orbitals hold 9.27 electrons, and dxy + dx²−y² − (dxz + dyz)/2 − dz² is −0.31, with z along the axis of Vzz. These counts move charge from anions to cations, so they compare only between sites with like neighbours, and to about 0.03 electron. A positive imbalance makes Vzz more positive, but uneven p orbitals, which aren't counted, often outweigh it.", "The isomer shift is against a source in Pt, from the density at the nucleus by a straight line that is fitted to the measured shifts of 12 sites. It misses those by nearly a fifth of their range, so the shift isn't given as a value."]}, "run_times": {"this_property": ["r²SCAN single point with electric field gradients (12 atoms, 1,029 k-points): 8.6 min on 4 vCPUs (Intel Xeon).", "r²SCAN single point with electric field gradients on a coarser k-mesh as a check (12 atoms, 540 k-points): 47 s on 4 vCPUs (Intel Xeon).", "r²SCAN single point (12 atoms, 540 k-points): 19 s on 16 vCPUs (AMD EPYC).", "Together these used 43 vCPU-minutes."]}}